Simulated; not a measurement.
{"material": "β-Al₀.₇₅Ga₁.₂₅O₃/β-Al₀.₂₅In₀.₂₅Ga₁.₅O₃ on β-Al₀.₇₅Ga₁.₂₅O₃(010)", "family": "junctions of β-Ga₂O₃'s alloys", "design": {"substrate": "beta-Al0.75Ga1.25O3", "face": "010", "first": "beta-Al0.75Ga1.25O3", "second": "beta-Al0.25In0.25Ga1.5O3"}, "junction": "β-Al₀.₇₅Ga₁.₂₅O₃/β-Al₀.₂₅In₀.₂₅Ga₁.₅O₃ on β-Al₀.₇₅Ga₁.₂₅O₃(010)", "structure": "β-gallia", "substrate": "β-Al₀.₇₅Ga₁.₂₅O₃", "face": "(010)", "method": {"program": "dft", "version": "0.2.0 for most permittivities and relaxations of superlattices", "settings": "PAW at 520 eV. Each layer is relaxed in r²SCAN as a strained bulk crystal. Its band edges are those of a dielectric-dependent hybrid, which is PBE0 with its share of exact exchange set once to the inverse of the layer's electronic permittivity in r²SCAN. r²SCAN adds the shifts from a finer k-mesh and from spin–orbit coupling. The potentials at the atoms of an r²SCAN superlattice line up the two layers, whose middles are held while the interfaces relax, and the barriers are the mean of its two interfaces'."}, "check_against_measurements": {"summary": "The barrier for electrons was compared with 10 measured junctions of β-(Al,Ga)₂O₃ on β-Ga₂O₃ (Bhuiyan et al., 2020, 2021 and 2023; Wakabayashi et al., 2018), each a valence offset from photoemission plus measured gaps, with up to 52% Al, which was rounded to eighths. Its mean error was 0.07 eV in a value and 0.12 eV in a change between two junctions, but nine of the ten come from one laboratory and are uncertain by 0.15 to 0.2 eV, and four are on (100), which isn't offered here since its calculated value depends by up to 0.2 eV on where the alloy's cell is cut. The barrier for holes, on which the type of alignment rests, failed its check, and the face's effect, alloys with In or more Al, other substrates and the gaps are unchecked.", "properties": {"barrier for electrons": {"bar": "met", "least_change_taken_as_resolved": "0.2 eV"}}, "failed": {"barrier for holes": "an error in a change of 0.133 eV, against a bar of 0.06 and 0.125 for predicting no change"}}, "warnings": "An alloy is one small ordered cell, the interfaces are undoped, and the atoms don't vibrate. Whether a layer could be grown, or would relax its strain, separate or take another structure, is untested.", "definitions": "The barrier for electrons is the second layer's conduction edge less the first's, and that for holes is the first's valence edge less the second's. Of the four methods, the last is the result, and the only one that the check against measurements speaks of. The substrate only sets the lattice in the plane. Strain is positive under tension, against a lattice that in an alloy is interpolated linearly between calculated ones.", "barriers_from_the_first_layer_into_the_second_eV": {"r²SCAN": {"electrons": -0.776, "holes": 0.107}, "HSE06": {"electrons": -0.771, "holes": 0.086}, "dielectric-dependent hybrid": {"electrons": -0.848, "holes": -0.04}, "that hybrid with spin–orbit coupling": {"electrons": -0.848, "holes": -0.04}}, "calculated_alignment": "between straddling and staggered, as one barrier is under 0.1 eV", "layers": [{"material": "β-Al₀.₇₅Ga₁.₂₅O₃", "is_an_ordered_model_of_an_alloy": true, "strains_along_the_cell_vectors_in_the_plane_percent": [0.0, 0.0], "principal_strains_in_the_plane_percent": [-0.0, 0.0], "strain_along_the_growth_percent": -0.58, "mean_bonds_A": {"Al–O": 1.932, "Ga–O": 1.984, "Ga–O in tetrahedra": 1.841}, "electronic_permittivity_r2scan": 3.44, "share_of_exact_exchange": 0.29, "orbitals_of_the_edges_r2scan": {"valence": {"O 2p": 0.985, "Ga 3d": 0.005}, "conduction": {"O 2s": 0.309, "O 2p": 0.053, "Al 3s": 0.129, "Ga 4s": 0.496, "Ga 4p": 0.012}}, "gap_eV": {"r²SCAN": 3.689, "HSE06": 4.825, "dielectric-dependent hybrid": 5.972, "that hybrid with spin–orbit coupling": 5.973}, "structure_before_relaxing_A": {"symbols": ["O", "O", "O", "O", "O", "O", "O", "O", "O", "O", "O", "O", "Al", "Al", "Al", "Ga", "Ga", "Ga", "Ga", "Ga"], "cell": [[5.738, 0.0, 0.0], [-2.903396, 11.732079, 0.0], [0.0, 0.0, 2.991]], "positions": [[0.15212, 1.935793, 0.0], [2.728206, 2.02965, 0.0], [0.034582, 5.819111, 0.0], [2.800022, 5.912968, 0.0], [0.106397, 9.70243, 0.0], [2.682484, 9.796286, 0.0], [4.25172, 0.046928, 1.4955], [1.558095, 3.83639, 1.4955], [4.134182, 3.930247, 1.4955], [-1.299578, 7.801833, 1.4955], [1.276508, 7.895689, 1.4955], [-1.417117, 11.685151, 1.4955], [2.949113, 3.988907, 0.0], [-0.114509, 7.743172, 0.0], [1.337189, 1.877133, 1.4955], [1.497415, 9.854947, 1.4955], [4.300404, 1.055887, 0.0], [-1.4658, 10.676192, 0.0], [-0.014102, 4.810153, 1.4955], [2.848706, 6.921927, 1.4955]]}, "structure_after_relaxing_A": {"symbols": ["O", "O", "O", "O", "O", "O", "O", "O", "O", "O", "O", "O", "Al", "Al", "Al", "Ga", "Ga", "Ga", "Ga", "Ga"], "cell": [[5.738, 0.0, 0.0], [-2.903396, 11.732079, 0.0], [0.0, 0.0, 2.973587]], "positions": [[0.208004, 1.953868, 0.0], [2.710891, 2.075685, 0.0], [0.019542, 5.85516, 0.0], [2.798989, 5.834285, 0.0], [0.080509, 9.649936, 0.0], [2.70541, 9.78351, 0.0], [4.257364, 0.053898, 1.486793], [1.571164, 3.815975, 1.486793], [4.086894, 3.926455, 1.486793], [-1.266184, 7.754303, 1.486793], [1.24166, 7.859703, 1.486793], [-1.412066, 11.775427, 1.486793], [2.919724, 3.990357, 0.0], [-0.10968, 7.711602, 0.0], [1.368629, 1.90306, 1.486793], [1.4819, 9.856323, 1.486793], [4.317412, 1.122059, 0.0], [-1.453386, 10.705687, 0.0], [-0.030738, 4.787496, 1.486793], [2.850003, 6.906006, 1.486793]]}}, {"material": "β-Al₀.₂₅In₀.₂₅Ga₁.₅O₃", "is_an_ordered_model_of_an_alloy": true, "strains_along_the_cell_vectors_in_the_plane_percent": [-1.71, -2.37], "principal_strains_in_the_plane_percent": [-2.74, -1.57], "strain_along_the_growth_percent": 1.36, "mean_bonds_A": {"In–O": 2.12, "Ga–O": 1.994, "Al–O": 1.942, "Ga–O in tetrahedra": 1.834}, "electronic_permittivity_r2scan": 3.68, "share_of_exact_exchange": 0.272, "orbitals_of_the_edges_r2scan": {"valence": {"O 2p": 0.985, "Ga 3d": 0.011}, "conduction": {"O 2s": 0.31, "O 2p": 0.04, "In 5s": 0.116, "Ga 4s": 0.486, "Ga 4p": 0.009, "Al 3s": 0.038}}, "gap_eV": {"r²SCAN": 3.02, "HSE06": 4.14, "dielectric-dependent hybrid": 5.084, "that hybrid with spin–orbit coupling": 5.085}, "structure_before_relaxing_A": {"symbols": ["O", "O", "O", "O", "O", "O", "O", "O", "O", "O", "O", "O", "In", "Ga", "Ga", "Al", "Ga", "Ga", "Ga", "Ga"], "cell": [[5.738, 0.0, 0.0], [-2.903396, 11.732079, 0.0], [0.0, 0.0, 3.11044]], "positions": [[0.15212, 1.935793, 0.0], [2.728206, 2.02965, 0.0], [0.034582, 5.819111, 0.0], [2.800022, 5.912968, 0.0], [0.106397, 9.70243, 0.0], [2.682484, 9.796286, 0.0], [4.25172, 0.046928, 1.55522], [1.558095, 3.83639, 1.55522], [4.134182, 3.930247, 1.55522], [-1.299578, 7.801833, 1.55522], [1.276508, 7.895689, 1.55522], [-1.417117, 11.685151, 1.55522], [2.949113, 3.988907, 0.0], [-0.114509, 7.743172, 0.0], [1.337189, 1.877133, 1.55522], [1.497415, 9.854947, 1.55522], [4.300404, 1.055887, 0.0], [-1.4658, 10.676192, 0.0], [-0.014102, 4.810153, 1.55522], [2.848706, 6.921927, 1.55522]]}, "structure_after_relaxing_A": {"symbols": ["O", "O", "O", "O", "O", "O", "O", "O", "O", "O", "O", "O", "In", "Ga", "Ga", "Al", "Ga", "Ga", "Ga", "Ga"], "cell": [[5.738, 0.0, 0.0], [-2.903396, 11.732079, 0.0], [0.0, 0.0, 3.111643]], "positions": [[0.100897, 1.818922, 0.0], [2.65977, 1.859055, 0.0], [0.078118, 5.902293, 0.0], [2.848297, 6.10742, 0.0], [0.147968, 9.753498, 0.0], [2.614545, 9.781948, 0.0], [4.254618, -0.054809, 1.555821], [1.483254, 3.775168, 1.555821], [4.317363, 3.882948, 1.555821], [-1.252366, 7.91288, 1.555821], [1.277894, 8.000087, 1.555821], [-1.472204, 11.593907, 1.555821], [2.966287, 3.997381, 0.0], [-0.083839, 7.814782, 0.0], [1.254552, 1.763906, 1.555821], [1.483115, 9.867759, 1.555821], [4.249601, 0.924187, 0.0], [-1.498789, 10.618806, 0.0], [0.043626, 4.913972, 1.555821], [2.87333, 7.086684, 1.555821]]}}], "superlattice": {"thicknesses_A": {"β-Al₀.₂₅In₀.₂₅Ga₁.₅O₃": 10.9, "β-Al₀.₇₅Ga₁.₂₅O₃": 10.4}, "atoms_held": [2, 5, 9, 12, 16, 19, 22, 25, 29, 32, 36, 39, 44, 47, 50, 53, 58, 61, 64, 67, 71, 74, 78, 81, 85, 88, 93, 96, 100, 103, 107, 110, 113, 116, 121, 124, 127, 130, 135, 138], "structure_before_relaxing_A": {"symbols": ["O", "O", "O", "O", "O", "O", "O", "O", "O", "O", "O", "O", "O", "O", "O", "O", "O", "O", "O", "O", "O", "O", "O", "O", "O", "O", "O", "O", "O", "O", "O", "O", "O", "O", "O", "O", "O", "O", "O", "O", "O", "O", "In", "In", "In", "In", "Ga", "Ga", "Ga", "Ga", "Ga", "Ga", "Al", "Al", "Al", "Al", "Ga", "Ga", "Ga", "Ga", "Ga", "Ga", "Ga", "Ga", "Ga", "Ga", "Ga", "Ga", "Ga", "Ga", "O", "O", "O", "O", "O", "O", "O", "O", "O", "O", "O", "O", "O", "O", "O", "O", "O", "O", "O", "O", "O", "O", "O", "O", "O", "O", "O", "O", "O", "O", "O", "O", "O", "O", "O", "O", "O", "O", "O", "O", "O", "O", "Al", "Al", "Al", "Al", "Al", "Al", "Al", "Al", "Al", "Al", "Al", "Ga", "Ga", "Ga", "Ga", "Ga", "Ga", "Ga", "Ga", "Ga", "Ga", "Ga", "Ga", "Ga", "Ga", "Ga", "Ga", "Ga"], "cell": [[5.738, 0.0, 0.0], [-2.903396, 11.732079, 0.0], [0.0, 0.0, 21.298305]], "positions": [[0.100897, 1.818922, 0.0], [0.100897, 1.818922, 3.111643], [0.100897, 1.818922, 6.223286], [0.100897, 1.818922, 9.334929], [2.65977, 1.859055, 3.111643], [2.65977, 1.859055, 6.223286], [2.65977, 1.859055, 9.334929], [0.078118, 5.902293, 0.0], [0.078118, 5.902293, 3.111643], [0.078118, 5.902293, 6.223286], [0.078118, 5.902293, 9.334929], [2.848297, 6.10742, 3.111643], [2.848297, 6.10742, 6.223286], [2.848297, 6.10742, 9.334929], [0.147968, 9.753498, 0.0], [0.147968, 9.753498, 3.111643], [0.147968, 9.753498, 6.223286], [0.147968, 9.753498, 9.334929], [2.614545, 9.781948, 3.111643], [2.614545, 9.781948, 6.223286], [2.614545, 9.781948, 9.334929], [1.351222, 11.67727, 1.555821], [1.351222, 11.67727, 4.667464], [1.351222, 11.67727, 7.779107], [1.483254, 3.775168, 1.555821], [1.483254, 3.775168, 4.667464], [1.483254, 3.775168, 7.779107], [1.483254, 3.775168, 10.89075], [4.317363, 3.882948, 1.555821], [4.317363, 3.882948, 4.667464], [4.317363, 3.882948, 7.779107], [-1.252366, 7.91288, 1.555821], [-1.252366, 7.91288, 4.667464], [-1.252366, 7.91288, 7.779107], [-1.252366, 7.91288, 10.89075], [1.277894, 8.000087, 1.555821], [1.277894, 8.000087, 4.667464], [1.277894, 8.000087, 7.779107], [-1.472204, 11.593907, 1.555821], [-1.472204, 11.593907, 4.667464], [-1.472204, 11.593907, 7.779107], [-1.472204, 11.593907, 10.89075], [2.966287, 3.997381, 0.0], [2.966287, 3.997381, 3.111643], [2.966287, 3.997381, 6.223286], [2.966287, 3.997381, 9.334929], [-0.083839, 7.814782, 3.111643], [-0.083839, 7.814782, 6.223286], [-0.083839, 7.814782, 9.334929], [1.254552, 1.763906, 1.555821], [1.254552, 1.763906, 4.667464], [1.254552, 1.763906, 7.779107], [1.483115, 9.867759, 1.555821], [1.483115, 9.867759, 4.667464], [1.483115, 9.867759, 7.779107], [1.483115, 9.867759, 10.89075], [4.249601, 0.924187, 0.0], [4.249601, 0.924187, 3.111643], [4.249601, 0.924187, 6.223286], [4.249601, 0.924187, 9.334929], [-1.498789, 10.618806, 3.111643], [-1.498789, 10.618806, 6.223286], [-1.498789, 10.618806, 9.334929], [0.043626, 4.913972, 1.555821], [0.043626, 4.913972, 4.667464], [0.043626, 4.913972, 7.779107], [2.87333, 7.086684, 1.555821], [2.87333, 7.086684, 4.667464], [2.87333, 7.086684, 7.779107], [2.87333, 7.086684, 10.89075], [0.208004, 1.953868, 12.377544], [0.208004, 1.953868, 15.351131], [0.208004, 1.953868, 18.324718], [2.710891, 2.075685, 12.377544], [2.710891, 2.075685, 15.351131], [2.710891, 2.075685, 18.324718], [2.710891, 2.075685, 0.0], [0.019542, 5.85516, 12.377544], [0.019542, 5.85516, 15.351131], [0.019542, 5.85516, 18.324718], [2.798989, 5.834285, 12.377544], [2.798989, 5.834285, 15.351131], [2.798989, 5.834285, 18.324718], [2.798989, 5.834285, 0.0], [0.080509, 9.649936, 12.377544], [0.080509, 9.649936, 15.351131], [0.080509, 9.649936, 18.324718], [2.70541, 9.78351, 12.377544], [2.70541, 9.78351, 15.351131], [2.70541, 9.78351, 18.324718], [2.70541, 9.78351, 0.0], [4.257364, 0.053898, 10.89075], [4.257364, 0.053898, 13.864337], [4.257364, 0.053898, 16.837924], [4.257364, 0.053898, 19.811511], [1.571164, 3.815975, 13.864337], [1.571164, 3.815975, 16.837924], [1.571164, 3.815975, 19.811511], [4.086894, 3.926455, 10.89075], [4.086894, 3.926455, 13.864337], [4.086894, 3.926455, 16.837924], [4.086894, 3.926455, 19.811511], [-1.266184, 7.754303, 13.864337], [-1.266184, 7.754303, 16.837924], [-1.266184, 7.754303, 19.811511], [1.24166, 7.859703, 10.89075], [1.24166, 7.859703, 13.864337], [1.24166, 7.859703, 16.837924], [1.24166, 7.859703, 19.811511], [1.49133, 0.043348, 13.864337], [1.49133, 0.043348, 16.837924], [1.49133, 0.043348, 19.811511], [2.919724, 3.990357, 12.377544], [2.919724, 3.990357, 15.351131], [2.919724, 3.990357, 18.324718], [-0.10968, 7.711602, 12.377544], [-0.10968, 7.711602, 15.351131], [-0.10968, 7.711602, 18.324718], [-0.10968, 7.711602, 0.0], [1.368629, 1.90306, 10.89075], [1.368629, 1.90306, 13.864337], [1.368629, 1.90306, 16.837924], [1.368629, 1.90306, 19.811511], [1.4819, 9.856323, 13.864337], [1.4819, 9.856323, 16.837924], [1.4819, 9.856323, 19.811511], [4.317412, 1.122059, 12.377544], [4.317412, 1.122059, 15.351131], [4.317412, 1.122059, 18.324718], [-1.453386, 10.705687, 12.377544], [-1.453386, 10.705687, 15.351131], [-1.453386, 10.705687, 18.324718], [-1.453386, 10.705687, 0.0], [-0.030738, 4.787496, 10.89075], [-0.030738, 4.787496, 13.864337], [-0.030738, 4.787496, 16.837924], [-0.030738, 4.787496, 19.811511], [2.850003, 6.906006, 13.864337], [2.850003, 6.906006, 16.837924], [2.850003, 6.906006, 19.811511]]}, "structure_after_relaxing_A": {"symbols": ["O", "O", "O", "O", "O", "O", "O", "O", "O", "O", "O", "O", "O", "O", "O", "O", "O", "O", "O", "O", "O", "O", "O", "O", "O", "O", "O", "O", "O", "O", "O", "O", "O", "O", "O", "O", "O", "O", "O", "O", "O", "O", "In", "In", "In", "In", "Ga", "Ga", "Ga", "Ga", "Ga", "Ga", "Al", "Al", "Al", "Al", "Ga", "Ga", "Ga", "Ga", "Ga", "Ga", "Ga", "Ga", "Ga", "Ga", "Ga", "Ga", "Ga", "Ga", "O", "O", "O", "O", "O", "O", "O", "O", "O", "O", "O", "O", "O", "O", "O", "O", "O", "O", "O", "O", "O", "O", "O", "O", "O", "O", "O", "O", "O", "O", "O", "O", "O", "O", "O", "O", "O", "O", "O", "O", "O", "O", "Al", "Al", "Al", "Al", "Al", "Al", "Al", "Al", "Al", "Al", "Al", "Ga", "Ga", "Ga", "Ga", "Ga", "Ga", "Ga", "Ga", "Ga", "Ga", "Ga", "Ga", "Ga", "Ga", "Ga", "Ga", "Ga"], "cell": [[5.738, 0.0, 0.0], [-2.903396, 11.732079, 0.0], [0.0, 0.0, 21.298305]], "positions": [[0.138368, 1.888313, -0.025621], [0.095296, 1.834712, 3.120204], [0.100897, 1.818922, 6.223286], [0.135214, 1.87054, 9.394359], [2.657682, 1.873059, 3.124532], [2.65977, 1.859055, 6.223286], [2.665189, 1.883715, 9.385589], [0.03476, 5.897363, 0.01746], [0.077268, 5.897484, 3.118419], [0.078118, 5.902293, 6.223286], [0.040775, 5.83631, 9.35053], [2.852673, 6.112469, 3.121078], [2.848297, 6.10742, 6.223286], [2.821324, 6.089793, 9.296262], [0.108498, 9.684628, 0.078829], [0.141234, 9.750101, 3.109568], [0.147968, 9.753498, 6.223286], [0.132146, 9.734508, 9.344143], [2.613891, 9.769863, 3.120866], [2.614545, 9.781948, 6.223286], [2.620534, 9.795657, 9.313257], [1.349936, 11.692754, 1.572196], [1.351222, 11.67727, 4.667464], [1.353955, 11.691002, 7.789365], [1.493506, 3.786496, 1.558733], [1.483254, 3.775168, 4.667464], [1.495814, 3.772131, 7.794864], [1.527321, 3.765482, 10.989139], [4.330726, 3.850272, 1.548004], [4.317363, 3.882948, 4.667464], [4.31056, 3.858345, 7.800173], [-1.220523, 7.862988, 1.520274], [-1.252366, 7.91288, 4.667464], [-1.249155, 7.899493, 7.784843], [-1.260518, 7.816747, 10.918794], [1.254094, 7.978929, 1.533749], [1.277894, 8.000087, 4.667464], [1.2692, 7.999475, 7.785398], [-1.464649, 11.636858, 1.589092], [-1.472204, 11.593907, 4.667464], [-1.469325, 11.616008, 7.772267], [-1.444632, 11.709786, 10.838621], [2.985706, 4.011006, -0.019132], [2.973205, 4.008656, 3.105993], [2.966287, 3.997381, 6.223286], [2.983957, 4.008545, 9.388573], [-0.091752, 7.803925, 3.101965], [-0.083839, 7.814782, 6.223286], [-0.104936, 7.769075, 9.356471], [1.253308, 1.803588, 1.567225], [1.254552, 1.763906, 4.667464], [1.252582, 1.787354, 7.790422], [1.457058, 9.862827, 1.592222], [1.483115, 9.867759, 4.667464], [1.479197, 9.868938, 7.778565], [1.464994, 9.857442, 10.832799], [4.281983, 0.995009, 0.055503], [4.244951, 0.941667, 3.126333], [4.249601, 0.924187, 6.223286], [4.278399, 0.965288, 9.32998], [-1.505948, 10.624139, 3.116826], [-1.498789, 10.618806, 6.223286], [-1.495451, 10.651938, 9.331844], [0.043244, 4.913533, 1.563345], [0.043626, 4.913972, 4.667464], [0.040932, 4.894471, 7.772685], [2.874057, 7.110876, 1.578868], [2.87333, 7.086684, 4.667464], [2.866975, 7.093558, 7.768846], [2.853491, 6.995899, 10.887929], [0.205061, 1.872447, 12.370419], [0.208004, 1.953868, 15.351131], [0.211035, 1.893959, 18.312659], [2.710244, 2.037795, 12.379681], [2.710891, 2.075685, 15.351131], [2.704083, 2.051725, 18.318754], [2.65993, 1.890626, -0.009531], [0.050508, 5.908241, 12.381775], [0.019542, 5.85516, 15.351131], [0.04685, 5.905032, 18.29896], [2.79794, 5.851306, 12.339146], [2.798989, 5.834285, 15.351131], [2.805728, 5.86188, 18.356439], [2.812979, 6.075223, 0.079091], [0.099908, 9.673302, 12.329516], [0.080509, 9.649936, 15.351131], [0.08586, 9.658392, 18.316917], [2.662327, 9.793837, 12.291166], [2.70541, 9.78351, 15.351131], [2.703966, 9.757665, 18.339843], [2.651163, 9.780824, 0.120023], [4.248024, -0.035903, 10.86627], [4.255642, 0.046975, 13.865065], [4.257364, 0.053898, 16.837924], [4.244725, 0.017244, 19.810914], [1.565164, 3.80946, 13.86003], [1.571164, 3.815975, 16.837924], [1.525786, 3.780708, 19.693324], [4.194606, 3.907429, 11.083634], [4.086471, 3.946176, 13.890977], [4.086894, 3.926455, 16.837924], [4.208089, 3.910523, 19.604855], [-1.267703, 7.768677, 13.861666], [-1.266184, 7.754303, 16.837924], [-1.234566, 7.816757, 19.821383], [1.26612, 7.951845, 10.902791], [1.249993, 7.873531, 13.861866], [1.24166, 7.859703, 16.837924], [1.239953, 7.898127, 19.825038], [1.48575, 0.010846, 13.845418], [1.49133, 0.043348, 16.837924], [1.452571, -0.026974, 19.840072], [2.915723, 3.973115, 12.429908], [2.919724, 3.990357, 15.351131], [2.915132, 3.9879, 18.275086], [-0.088763, 7.758934, 12.388101], [-0.10968, 7.711602, 15.351131], [-0.099495, 7.747144, 18.311557], [-0.07813, 7.775748, 0.018137], [1.332124, 1.826285, 10.872262], [1.361664, 1.870331, 13.852737], [1.368629, 1.90306, 16.837924], [1.334581, 1.833847, 19.804215], [1.493205, 9.865571, 13.841592], [1.4819, 9.856323, 16.837924], [1.49175, 9.860779, 19.849184], [4.30387, 1.06771, 12.340725], [4.317412, 1.122059, 15.351131], [4.306939, 1.108339, 18.334407], [-1.472159, 10.67411, 12.347309], [-1.453386, 10.705687, 15.351131], [-1.459567, 10.691899, 18.31958], [-1.478399, 10.6506, 0.048981], [0.01213, 4.829658, 10.908593], [-0.029918, 4.803389, 13.852263], [-0.030738, 4.787496, 16.837924], [0.015669, 4.852581, 19.783077], [2.853689, 6.902829, 13.852665], [2.850003, 6.906006, 16.837924], [2.872777, 7.004112, 19.805415]]}}, "run_times": ["r²SCAN relaxation of a strained layer in the DFT code, 2 runs (20 atoms): 28 to 36 s each on 16 vCPUs (AMD EPYC).", "r²SCAN bands and permittivity of a strained layer in the DFT code, 2 runs (20 atoms): 78 to 87 s each on 16 vCPUs (AMD EPYC).", "r²SCAN, HSE06, dielectric-dependent hybrid and spin–orbit levels of a strained layer in the DFT code, 2 runs (20 atoms): 82 to 147 s each on 16 vCPUs (AMD EPYC, Intel Xeon).", "r²SCAN relaxation of the superlattice (140 atoms): 120 s on 16 vCPUs (AMD EPYC)."]}